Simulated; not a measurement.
{"formula": "Ni3B7O13Cl", "space_group": "F-43c", "property": "orbital make-up of the electronic states", "method": {"name": "r²SCAN+U (U = 2.4 eV on Ni), with Löwdin's projections of the states", "program": "our DFT code", "known_error": "In our tests on eleven compounds of Cr to Ni, VASP's U, which acts on other orbitals than our DFT code's, gave the d states 1 to 9 points more of the valence edge, in one made the lowest empty state another band's, and moved the d states' centre up by up to 0.4 eV and the anion's p down by up to 0.6 in the five where those were compared, while another choice of orbitals often changes a share by 10 to 60% of itself."}, "notes": ["Our DFT code projects the states on free atoms' orbitals, made orthogonal by Löwdin's method, and our own script averages over energy, so counts and shares are approximate.", "A shell's centre is the mean energy of the middle 80% of its filled states, over all its element's atoms, and its marks are the means around their 10% and 90% points. Its count includes its share of the bonds, so a formally empty shell has one too.", "What a shell has below the lowest energy that is counted, as in the 2s bands of N, O and F, is left out, so its count can be short.", "Energies are from the valence-band top, and states are counted down to −12 eV. A shell may have gaps between its marks, so its centre is a mean and needn't be a level. Weight in a distant band can pull a mark far out, and the centre too.", "The U lowers the filled states of the shell that it acts on and raises the empty ones, so these figures depend on its size.", "The shares of the highest filled and the lowest empty state are means over any states that are degenerate with them. Those within 0.3 eV can differ, since a flatter band nearby can outweigh that state.", "The rest of the states lies in shells that aren't named, such as most elements' outer s, or in no orbital, as between the atoms. Most metals' empty p shells aren't projected on, so their neighbours' counts and shares take in part of that weight.", "The remaining notes are on the crystal's structure and ground state.", "In our tests on oxides of divalent Mn or Ni, the gap in r²SCAN with a U was mostly too narrow, by up to 1.8 eV.", "r²SCAN+U can choose the wrong magnetic order, or give one to a crystal that really has none."], "caution": "The crystal's structure or ground state is in some doubt; see the notes after the results.", "structure": {"cell": {"a": 11.988}, "sites": [["Ni", "24c", 0, 0.25, 0.25], ["B", "24d", 0.25, 0, 0], ["B", "32e", 0.0805, 0.0805, 0.0805], ["O", "8a", 0, 0, 0], ["O", "96h", 0.0182, 0.0984, 0.1803], ["Cl", "8b", 0.25, 0.25, 0.25]], "relaxed_in": "r²SCAN+U (U = 2.4 eV on Ni)", "starting_structure": "a calculated one from the Materials Cloud three-dimensional crystals database, as copied in the data set Massive Atomic Diversity"}, "values": {"filled_shells": {"Ni 3d": {"electrons_per_atom": 8.2, "centre_eV": -2.59, "lower_mark_eV": -4.9, "upper_mark_eV": -0.8}, "B 2p": {"electrons_per_atom": 1.0, "centre_eV": -5.65, "lower_mark_eV": -7.8, "upper_mark_eV": -2.4}, "O 2p": {"electrons_per_atom": 5.0, "centre_eV": -3.49, "lower_mark_eV": -7.6, "upper_mark_eV": -0.4}, "Cl 3p": {"electrons_per_atom": 5.7, "centre_eV": -1.1, "lower_mark_eV": -2.5, "upper_mark_eV": -0.4}}, "shares_within_0.3_eV_of_the_valence_band_top_percent": {"O 2p": 77, "Ni 3d": 15, "Cl 3p": 4, "B 2p": 1, "the rest": 2}, "shares_within_0.3_eV_of_the_conduction_band_bottom_percent": {"Ni 3d": 88, "Cl 3p": 4, "O 2p": 1, "the rest": 7}, "shares_of_the_highest_filled_state_percent": {"O 2p": 80, "Ni 3d": 17, "B 2p": 1, "the rest": 2}, "shares_of_the_lowest_empty_state_percent": {"Ni 3d": 85, "Cl 3p": 4, "O 2p": 1, "the rest": 10}}, "ground_state": {"method": "r²SCAN+U", "program": "our DFT code", "energy_above_hull_meV_per_atom": 13, "magnetic_order": "antiferromagnetic"}, "notes_on_the_results": {"notes": ["The remaining notes are on the crystal's structure and ground state.", "The crystal lies 13 meV per atom above another structure of this formula, in space group Pca2_1.", "The electrons with a U may settle in several states, and this is the lowest that a search found in this cell."]}, "run_times": {"this_property": ["Our DFT code, r²SCAN+U single point with density of states (48 atoms, 4×4×4 k-mesh, 8×8×8 k-mesh for the density of states, spin-polarised): 5.9 min on 16 vCPUs (AMD EPYC)."]}}